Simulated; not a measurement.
{"formula": "K2Pa2USe6", "space_group": "C2/m", "property": "magnetic ground state among collinear orders", "method": {"name": "r²SCAN+rVV10", "program": "dft", "known_error": "On compounds of Ce, Yb and the actinides in our tests, it told rightly whether a magnet has a net moment or is an antiferromagnet in 29 of 41, and gave moments to 30 of 43 that have no magnetic order. Its competing phases and elements may have used any of our builds. Put on one zero, their energies agreed within 0.13 meV per atom in nine of ten, but about one magnetic run in fifty ended in another state."}, "notes": ["The moments are spins alone, and a site's is that within a sphere whose radius is about 0.4 of its atom's shortest bond.", "A label such as Se1 counts that element's sites, in the structure's order.", "The values with spin–orbit coupling rest on a further run, with no atom moved and the spins started along c. All the others leave it out. A small change in an actinide's spin doesn't show that the coupling matters little.", "The polarisation is averaged over about 0.1 eV.", "Few compounds of Pa have been made, so a missing competing phase is likelier than usual.", "A partly filled 5f shell has several states in r²SCAN, and a calculation can end in one that is up to 0.1 eV per atom above the lowest, with another gap and another ranking of the magnetic orders.", "The moments on protactinium and uranium are the spins alone, without the orbital moment, which opposes the spin and is usually as large or larger. The real moments on protactinium and uranium, and their order, may be quite different, or they may vanish.", "r²SCAN+rVV10 can give a metal moments that are too large, or that the real one lacks, and can choose the wrong order."], "caution": "Some of these results are doubtful; see the notes after them.", "structure": {"cell": {"a": 7.295, "b": 12.589, "c": 8.081, "beta": 107.1}, "sites": [["K", "4g", 0, 0.1674, 0], ["Pa", "4h", 0, 0.3379, 0.5], ["U", "2c", 0, 0, 0.5], ["Se", "4i", 0.264, 0, 0.2853], ["Se", "8j", 0.2354, 0.1706, 0.7074]], "relaxed_in": "r²SCAN+rVV10", "starting_structure": "a calculated one from the Alexandria database"}, "values": {"magnetic_order": "ferromagnetic", "kind_of_order_is_decided_in_this_method": false, "net_moment_μB_per_formula_unit": 6.0, "magnetisation_T": 0.2, "site_moments_μB": {"Pa": 1.23, "U": 2.62, "Se1": -0.03, "Se2": -0.04}, "spin_polarisation_at_fermi_level_percent": 100, "whole_band_gap_of_the_insulating_spin_eV": 2.92, "with_spin_orbit": {"sizes_of_spin_moments_μB": {"Pa": 1.12, "U": 2.49}, "net_spin_moment_μB_per_formula_unit": 5.74}, "without_it_on_the_same_k_points": {"sizes_of_spin_moments_μB": {"Pa": 1.23, "U": 2.62}, "net_spin_moment_μB_per_formula_unit": 6.0}, "list_of_orders": [{"order": "parallel spins", "energy_meV_per_magnetic_atom": 0}, {"order": "spins opposed in none of the Pa–Pa pairs at 4.08 Å, none of the Pa–U pairs at 4.18 Å, none at 4.25 Å and all of the Pa–Pa pairs at 8.08 Å", "energy_meV_per_magnetic_atom": 0.3}, {"order": "spins opposed in none of the Pa–Pa pairs at 4.08 Å, half of the Pa–U pairs at 4.18 Å, none at 4.25 Å and none of the Pa–Pa pairs at 8.08 Å", "energy_meV_per_magnetic_atom": 22}, {"order": "Pa opposed to U (spins opposed in none of the Pa–Pa pairs at 4.08 Å, all of the Pa–U pairs at 4.18 Å, all at 4.25 Å and none of the Pa–Pa pairs at 8.08 Å)", "energy_meV_per_magnetic_atom": 40}, {"order": "spins opposed in all of the Pa–Pa pairs at 4.08 Å, half of the Pa–U pairs at 4.18 Å, none at 4.25 Å and none of the Pa–Pa pairs at 8.08 Å", "energy_meV_per_magnetic_atom": 51}]}, "ground_state": {"method": "r²SCAN+rVV10", "program": "dft", "energy_above_hull_meV_per_atom": 51}, "notes_on_the_results": {"notes": ["By their coarse meshes of k-points, the list's energies can be several meV off.", "The magnetic order is undecided, since the lowest states are too close to rank with confidence. One of them has opposed spins and no net moment, and the values are for another.", "This is the lowest state found from 15 collinear starts. The list's distances and energies, per Pa or U atom, are from rougher runs with fewer k-points, on the structure relaxed from parallel spins. With the full k-points, and relaxed only where that promised a gain, the best other state lies 0.3 meV per Pa or U atom higher. The list leaves out further states, from +27 up.", "It is a half-metal, with its gap in the minority spin. r²SCAN puts the filled 5f levels of protactinium and uranium too high and the empty ones too low, which can close a gap, and then makes its magnetic order and spin polarisation unreliable.", "Spin–orbit coupling takes the ground state's density of states at the Fermi level from 0.23 to 0.41 per eV per atom."]}}